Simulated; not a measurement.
{"formula": "CaScIO6", "space_group": "P-31c", "property": "band gap", "method": {"name": "HSE06, without phonons or spin–orbit coupling, but for the values that name the coupling", "program": "dft", "known_error": "In our tests on crystals other than halides to which it gave 4 to 6 eV, HSE06 missed 14 measured band gaps by 0.4 eV on average, nearly always too narrow, and 28 edges of absorption by as much, either way."}, "notes": ["The change that spin–orbit coupling makes to the gap is from HSE06 made self-consistent with it."], "structure": {"cell": {"a": 5.311, "c": 9.794}, "sites": [["Ca", "2b", 0, 0, 0], ["Sc", "2c", "1/3", "2/3", 0.25], ["I", "2d", "2/3", "1/3", 0.25], ["O", "12i", 0.0321, 0.3836, 0.6418]], "relaxed_in": "r²SCAN", "starting_structure": "a calculated one from the Alexandria database"}, "values": {"band_gap_eV": 4.76, "gap_type": "indirect", "valence_top_at": "M", "conduction_bottom_at": "Γ", "least_direct_gap_eV": 4.86, "least_direct_gap_at": "Γ", "band_gap_with_spin_orbit_eV": 4.77, "least_direct_gap_with_spin_orbit_eV": 4.86}, "ground_state": {"method": "r²SCAN", "program": "dft", "energy_above_hull_meV_per_atom": 0, "band_gap_eV": 3.54, "band_gap_with_spin_orbit_eV": 3.55, "magnetic_order": "none"}, "run_times": {"this_property": ["HSE06 single point (18 atoms, 32 k-points): 14 s on 16 vCPUs (AMD EPYC).", "HSE06+SOC single point (18 atoms, 32 k-points): 94 s on 16 vCPUs (AMD EPYC).", "Together these used 29 vCPU-minutes."]}}